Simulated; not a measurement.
{"formula": "MgSnO3", "space_group": "I4/mcm", "property": "band gap under pressure", "method": {"name": "r²SCAN, from cells of slightly less and more volume with the shape and atoms relaxed, at 0 K", "program": "dft", "known_error": "In our tests of r²SCAN on nine mostly stiff crystals without moments, the gap's dE/d ln V was on average 1.0 eV from the measured one and its dE/dP 7 meV per GPa, though a soft crystal's error per GPa can be many times that."}, "notes": ["The slopes leave out spin–orbit coupling, which can change them.", "The remaining notes are on the crystal's structure and ground state.", "The gap of an oxide of Zn, Cd, In or tetravalent Sn in r²SCAN is often half the real one."], "caution": "Some of these results are doubtful; see the notes after them.", "values": {"gap_slope_with_pressure_meV_per_GPa": 35.2, "gap_slope_with_log_volume_eV": -6.1, "least_direct_gap_slope_with_log_volume_eV": null, "hydrostatic_bulk_modulus_GPa": 173}, "structure": {"cell": {"a": 5.491, "c": 7.815}, "sites": [["Mg", "4b", 0, 0.5, 0.25], ["Sn", "4c", 0, 0, 0], ["O", "4a", 0, 0, 0.25], ["O", "8h", 0.1615, 0.6615, 0]], "relaxed_in": "r²SCAN", "starting_structure": "a guess, made by putting other elements into another crystal's structure, and relaxing or resizing it with learned potentials"}, "ground_state": {"method": "r²SCAN", "program": "dft", "energy_above_hull_meV_per_atom": 369, "band_gap_eV": 2.42, "band_gap_with_spin_orbit_eV": 2.42, "magnetic_order": "none"}, "notes_on_the_results": {"notes": ["With 2% less and more volume (steps of 0.02 in ln V), and the shape and atoms relaxed, the pressure changes by +3.63 and −3.31 GPa, which is a bulk modulus of 173 GPa. Each 1% of volume changes a by 0.40% and c by 0.20%.", "The r²SCAN gap changes by +120 meV when squeezed and by −124 meV when stretched, so dE/d ln V is −6.10 eV and dE/dP is 35.2 meV per GPa.", "The least direct gap changes by +141 meV when squeezed and by −162 meV when stretched. Those make no single slope. The squeezed side alone gives a dE/d ln V of −7.07 eV and the stretched side −8.12, and neither counts as a result.", "A small strain leads to a lower energy, so the structure may be unstable, and these results are for it with its symmetry kept.", "The remaining notes are on the crystal's structure and ground state.", "Another structure of this formula, one from the Materials Project in space group R-3, lies 360 meV per atom below the crystal."]}, "run_times": {"this_property": ["r²SCAN relaxation in a fixed cell, 5 runs (10 atoms, 7×7×7 k-mesh): from 11 s (1 step) to 16 s (3 steps) on 4 vCPUs (AMD EPYC), summing to 67 s.", "r²SCAN single point with band energies, 3 runs (10 atoms, 75 k-points): from 8 s (bands at 30 k-points) to 9 s (bands at 43 k-points) on 4 vCPUs (AMD EPYC), summing to 25 s.", "Together these used 6.1 vCPU-minutes."]}}